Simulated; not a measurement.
{"formula": "Al2O3", "space_group": "Ia-3", "property": "infrared spectrum", "method": {"name": "r²SCAN, from the harmonic vibrations at Γ and the Born charges", "program": "dft", "known_error": "In our tests of r²SCAN on 200 measured infrared and Raman lines of 41 crystals, half of the frequencies were within 1.6% and nine in ten within 7%, soft ones worst, but no intensity was compared with a measurement."}, "notes": ["By symmetry, the optical modes are 4Ag + 4Eg + 14Tg, seen in Raman spectra alone; 16Tu, seen in infrared spectra alone; and 5Au + 5Eu, seen in neither.", "Only a few kinds of bond are examined in naming a mode's motion, so it may also stretch others.", "The lines are at their harmonic, transverse frequencies. Stability away from Γ wasn't calculated. Intensities are areas, averaged over directions and for a mole of the formula as it's written. A relative one has the largest as 100, and is null where symmetry forbids the line. Only the main shares of the kinetic energy are given.", "The remaining notes are on the crystal's structure and ground state.", "The gap in r²SCAN is typically 20 to 30% too narrow, by our tests."], "values": {"infrared_active_lines": 16, "strongest_line_cm-1": 551, "its_intensity_km_per_mol": 2138, "total_intensity_km_per_mol": 3976, "highest_polar_longitudinal_frequency_cm-1": 886, "lines": [{"frequency_cm-1": 247, "symmetry": "Ag", "relative_intensity": null, "raman_active": true, "kinetic_energy": "O 75%, Al 25%"}, {"frequency_cm-1": 267, "symmetry": "Tu", "relative_intensity": 0, "raman_active": false, "kinetic_energy": "Al 75%, O 25%"}, {"frequency_cm-1": 273, "symmetry": "Tg", "relative_intensity": null, "raman_active": true, "kinetic_energy": "Al 82%, O 18%"}, {"frequency_cm-1": 279, "symmetry": "Tg", "relative_intensity": null, "raman_active": true, "kinetic_energy": "Al 68%, O 32%"}, {"frequency_cm-1": 280, "symmetry": "Tu", "relative_intensity": 0, "raman_active": false, "kinetic_energy": "O 50%, Al 50%"}, {"frequency_cm-1": 281, "symmetry": "Au", "relative_intensity": null, "raman_active": false, "kinetic_energy": "Al 80%, O 20%"}, {"frequency_cm-1": 298, "symmetry": "Eu", "relative_intensity": null, "raman_active": false, "kinetic_energy": "Al 78%, O 22%"}, {"frequency_cm-1": 320, "symmetry": "Tg", "relative_intensity": null, "raman_active": true, "kinetic_energy": "Al 66%, O 34%"}, {"frequency_cm-1": 325, "symmetry": "Eg", "relative_intensity": null, "raman_active": true, "kinetic_energy": "O 73%, Al 27%"}, {"frequency_cm-1": 333, "symmetry": "Tu", "relative_intensity": 4, "raman_active": false, "kinetic_energy": "Al 73%, O 27%"}, {"frequency_cm-1": 352, "symmetry": "Tu", "relative_intensity": 11, "raman_active": false, "kinetic_energy": "Al 66%, O 34%"}, {"frequency_cm-1": 373, "symmetry": "Tg", "relative_intensity": null, "raman_active": true, "kinetic_energy": "O 77%, Al 23%"}, {"frequency_cm-1": 380, "symmetry": "Tu", "relative_intensity": 0, "raman_active": false, "kinetic_energy": "Al 65%, O 35%"}, {"frequency_cm-1": 383, "symmetry": "Eu", "relative_intensity": null, "raman_active": false, "kinetic_energy": "O 57%, Al 43%"}, {"frequency_cm-1": 388, "symmetry": "Tg", "relative_intensity": null, "raman_active": true, "kinetic_energy": "O 52%, Al 48%"}, {"frequency_cm-1": 399, "symmetry": "Tu", "relative_intensity": 0, "raman_active": false, "kinetic_energy": "Al 68%, O 32%"}, {"frequency_cm-1": 403, "symmetry": "Tg", "relative_intensity": null, "raman_active": true, "kinetic_energy": "O 96%"}, {"frequency_cm-1": 412, "symmetry": "Eg", "relative_intensity": null, "raman_active": true, "kinetic_energy": "O 70%, Al 30%"}, {"frequency_cm-1": 417, "symmetry": "Tu", "relative_intensity": 24, "raman_active": false, "kinetic_energy": "O 51%, Al 49%"}, {"frequency_cm-1": 418, "symmetry": "Au", "relative_intensity": null, "raman_active": false, "kinetic_energy": "O 61%, Al 39%", "motion": "stretches Al–O"}, {"frequency_cm-1": 432, "symmetry": "Tg", "relative_intensity": null, "raman_active": true, "kinetic_energy": "O 73%, Al 27%"}, {"frequency_cm-1": 435, "symmetry": "Ag", "relative_intensity": null, "raman_active": true, "kinetic_energy": "Al 70%, O 30%"}, {"frequency_cm-1": 456, "symmetry": "Tu", "relative_intensity": 4, "raman_active": false, "kinetic_energy": "O 86%"}, {"frequency_cm-1": 467, "symmetry": "Au", "relative_intensity": null, "raman_active": false, "kinetic_energy": "O 74%, Al 26%"}, {"frequency_cm-1": 474, "symmetry": "Tu", "relative_intensity": 33, "raman_active": false, "kinetic_energy": "Al 56%, O 44%", "motion": "stretches Al–O"}, {"frequency_cm-1": 489, "symmetry": "Tg", "relative_intensity": null, "raman_active": true, "kinetic_energy": "O 69%, Al 31%"}, {"frequency_cm-1": 503, "symmetry": "Tg", "relative_intensity": null, "raman_active": true, "kinetic_energy": "Al 54%, O 46%"}, {"frequency_cm-1": 514, "symmetry": "Tu", "relative_intensity": 2, "raman_active": false, "kinetic_energy": "O 58%, Al 42%"}, {"frequency_cm-1": 551, "symmetry": "Tu", "relative_intensity": 100, "raman_active": false, "kinetic_energy": "Al 50%, O 50%", "motion": "stretches Al–O"}, {"frequency_cm-1": 553, "symmetry": "Eg", "relative_intensity": null, "raman_active": true, "kinetic_energy": "O 58%, Al 42%", "motion": "stretches Al–O"}, {"frequency_cm-1": 577, "symmetry": "Eu", "relative_intensity": null, "raman_active": false, "kinetic_energy": "O 80%, Al 20%", "motion": "stretches Al–O"}, {"frequency_cm-1": 603, "symmetry": "Tg", "relative_intensity": null, "raman_active": true, "kinetic_energy": "O 68%, Al 32%", "motion": "stretches Al–O"}, {"frequency_cm-1": 604, "symmetry": "Au", "relative_intensity": null, "raman_active": false, "kinetic_energy": "O 64%, Al 36%", "motion": "stretches Al–O"}, {"frequency_cm-1": 611, "symmetry": "Eu", "relative_intensity": null, "raman_active": false, "kinetic_energy": "O 58%, Al 42%"}, {"frequency_cm-1": 620, "symmetry": "Tu", "relative_intensity": 1, "raman_active": false, "kinetic_energy": "O 55%, Al 45%"}, {"frequency_cm-1": 643, "symmetry": "Tu", "relative_intensity": 0, "raman_active": false, "kinetic_energy": "O 52%, Al 48%", "motion": "stretches Al–O"}, {"frequency_cm-1": 644, "symmetry": "Tg", "relative_intensity": null, "raman_active": true, "kinetic_energy": "O 84%, Al 16%", "motion": "stretches Al–O"}, {"frequency_cm-1": 675, "symmetry": "Tg", "relative_intensity": null, "raman_active": true, "kinetic_energy": "O 92%"}, {"frequency_cm-1": 676, "symmetry": "Ag", "relative_intensity": null, "raman_active": true, "kinetic_energy": "O 97%"}, {"frequency_cm-1": 694, "symmetry": "Tu", "relative_intensity": 0, "raman_active": false, "kinetic_energy": "O 86%", "motion": "stretches Al–O"}, {"frequency_cm-1": 717, "symmetry": "Tg", "relative_intensity": null, "raman_active": true, "kinetic_energy": "O 75%, Al 25%"}, {"frequency_cm-1": 733, "symmetry": "Tu", "relative_intensity": 1, "raman_active": false, "kinetic_energy": "O 89%", "motion": "stretches Al–O"}, {"frequency_cm-1": 747, "symmetry": "Eg", "relative_intensity": null, "raman_active": true, "kinetic_energy": "O 98%"}, {"frequency_cm-1": 755, "symmetry": "Ag", "relative_intensity": null, "raman_active": true, "kinetic_energy": "O 98%", "motion": "stretches Al–O"}, {"frequency_cm-1": 759, "symmetry": "Au", "relative_intensity": null, "raman_active": false, "kinetic_energy": "O 81%, Al 19%"}, {"frequency_cm-1": 774, "symmetry": "Tu", "relative_intensity": 3, "raman_active": false, "kinetic_energy": "O 79%, Al 21%", "motion": "stretches Al–O"}, {"frequency_cm-1": 796, "symmetry": "Eu", "relative_intensity": null, "raman_active": false, "kinetic_energy": "O 83%, Al 17%", "motion": "stretches Al–O"}, {"frequency_cm-1": 824, "symmetry": "Tg", "relative_intensity": null, "raman_active": true, "kinetic_energy": "O 83%, Al 17%", "motion": "stretches Al–O"}]}, "structure": {"cell": {"a": 8.886}, "sites": [["Al", "8a", 0, 0, 0], ["Al", "24d", 0.2877, 0, 0.25], ["O", "48e", 0.0903, 0.1391, 0.6361]], "relaxed_in": "r²SCAN", "starting_structure": "a calculated one from the Alexandria database"}, "ground_state": {"method": "r²SCAN", "program": "dft", "energy_above_hull_meV_per_atom": 40, "magnetic_order": "none"}, "notes_on_the_results": {"notes": ["The Born charges, as means over directions and each element's atoms, are 2.93 for Al and −1.95 for O. A flat surface's strongest phonon polariton, at which the permittivity is −1, lies at 822 cm⁻¹.", "The remaining notes are on the crystal's structure and ground state.", "The crystal lies 40 meV per atom above another structure of this formula, a measured one (COD 2300448) in space group R-3c."]}, "run_times": {"this_property": ["r²SCAN DFPT Γ-point phonons, permittivity and Born charges with their ground state (40 atoms, 3×3×3 k-mesh, further k-points of its own for the field's response): 41 s on 16 vCPUs (Intel Xeon)."]}}